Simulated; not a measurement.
{"formula": "Zr6CoSb2", "space_group": "P-62m", "property": "Bader charges", "method": {"name": "r²SCAN, with Bader's analysis of the density", "program": "our DFT code", "known_error": "In our tests on over 100 crystals, our DFT code's and VASP's mean charges of an element differed by 0.01 e in the median, and by about 0.3 e at most, in perchlorates, where our DFT code's match a calculation with all the electrons."}, "notes": ["A Bader charge is not an oxidation state: in a salt it's usually smaller, and in an alloy it also counts how the atoms share the space.", "Our own script averages the atoms' charges, and gives any maximum of the density on a bond between two like atoms of a non-metal or metalloid to those atoms.", "Electrons between the atoms, as in an electride, count as an atom's unless the density has a maximum there.", "The values leave out spin–orbit coupling."], "structure": {"cell": {"a": 7.805, "c": 3.623}, "sites": [["Zr", "3f", 0.4025, 0, 0], ["Zr", "3g", 0.7609, 0, 0.5], ["Co", "1a", 0, 0, 0], ["Sb", "2d", "1/3", "2/3", 0.5]], "relaxed_in": "r²SCAN", "starting_structure": "a calculated one from the Materials Project"}, "values": {"mean_charges_e": {"Zr": 0.98, "Co": -2.23, "Sb": -1.84}, "mean_basin_volumes_Å3": {"Zr": 17.9, "Co": 22.4, "Sb": 30.6}}, "ground_state": {"method": "r²SCAN", "program": "our DFT code", "energy_above_hull_meV_per_atom": 0, "magnetic_order": "none"}, "run_times": {"this_property": ["Our DFT code, r²SCAN single point with Bader charges (9 atoms, 686 k-points): 57 s on 4 vCPUs (AMD EPYC)."]}}